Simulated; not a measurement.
{"formula": "CoGa2S4", "space_group": "I-42m", "property": "band gap", "method": {"name": "HSE06, without phonons or spin–orbit coupling", "program": "dft", "known_error": "In our tests on 44 magnetic insulators of 3d metals, HSE06 missed the measured gap, mostly an edge of absorption, by 0.7 eV on average, and was usually too wide."}, "notes": ["Whether the gap is direct is judged in the zone of the magnetic cell, which is twice as large as the crystal's primitive cell and folds its bands.", "HSE06 can open a false gap in a magnetic chalcogenide, pnictide or intermetallic compound of V, Cr, Fe, Co or Ni that is really a metal, or make a real gap far too wide: in one of our tests three times the measured one.", "Excitations within a partly filled d shell can absorb light far below this gap.", "The remaining notes are on the crystal's structure and ground state.", "r²SCAN can choose the wrong magnetic order, or give one to a crystal that really has none."], "caution": "The crystal's structure or ground state is in some doubt; see the notes after the results.", "values": {"band_gap_eV": 3.1, "gap_type": "indirect", "least_direct_gap_eV": 3.2}, "structure": {"cell": {"a": 5.18, "c": 10.723}, "sites": [["Co", "2a", 0, 0, 0], ["Ga", "4d", 0, 0.5, 0.25], ["S", "8i", 0.2438, 0.2438, 0.3787]], "relaxed_in": "r²SCAN", "starting_structure": "a calculated one from the Alexandria database"}, "ground_state": {"method": "r²SCAN", "program": "dft", "energy_above_hull_meV_per_atom": 6, "band_gap_eV": 1.49, "magnetic_order": "antiferromagnetic"}, "notes_on_the_results": {"notes": ["The remaining notes are on the crystal's structure and ground state.", "The crystal lies 6 meV per atom above another structure of this formula, one from the Materials Project in space group I-4."]}, "run_times": {"this_property": ["HSE06 single point with band energies (14 atoms, 30 k-points, bands at 9 k-points, spin-polarised): 54 s on 16 vCPUs (AMD EPYC)."]}}